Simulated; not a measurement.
{"formula": "Zr(BH4)4", "space_group": "P-43m", "property": "relaxed structure and formation energy", "method": {"name": "r²SCAN+rVV10", "program": "dft", "known_error": "On molecular and organic crystals with hydrogen in our tests, none with a Hubbard U, it put 14 formation energies 0.1 eV per atom below their measured enthalpies, and made volumes 5% too small, on average. Its competing phases and elements may have used any of our builds. Put on one zero, their energies agreed within 0.13 meV per atom in nine of ten, but about one magnetic run in fifty ended in another state."}, "notes": ["A learned potential took the relaxation's first steps, and DFT finished it. No distortion of lower symmetry was looked for, except any that an order of spins or orbitals brings, so the crystal may be unstable against one.", "The hull is built from a list of measured and predicted phases of these elements, in the same method. Most of those were relaxed by a learned potential and then loosely by DFT, which in a few left the potential's cell as it was.", "In our tests the cohesive energies of 22 transition metals missed by 0.4 eV per atom on average, and a compound carries its elements' errors in proportion.", "The formation energy leaves out zero-point energy, which matters with so much hydrogen.", "The cohesive energy is relative to free atoms, and not to free molecules.", "A label such as H1 counts that element's sites, in the structure's order.", "Our list of phases has no other structure of this formula, so none was compared.", "In a crystal of molecules, the gap in r²SCAN+rVV10 was typically 35 to 45% narrower than by G₀W₀ in our tests."], "structure": {"cell": {"a": 5.767}, "sites": [["Zr", "1a", 0, 0, 0], ["B", "4e", 0.2307, 0.2307, 0.2307], ["H", "4e", 0.3495, 0.3495, 0.3495], ["H", "12i", 0.2617, 0.2617, 0.0192]], "relaxed_in": "r²SCAN+rVV10", "before_relaxation": {"source": "a measured one from the Crystallography Open Database", "space_group": "P-43m", "cell": {"a": 5.839}, "sites": [["Zr", "1a", 0, 0, 0], ["B", "4e", 0.2286, 0.2286, 0.2286], ["H", "4e", 0.332, 0.332, 0.332], ["H", "12i", 0.252, 0.252, 0.044]]}}, "values": {"formation_energy_eV_per_atom": -0.194, "energy_above_hull_meV_per_atom": 0, "cohesive_energy_eV_per_atom": 3.46, "band_gap_eV": 5.39, "gap_is_direct": false, "least_direct_gap_eV": 5.42, "density_g_per_cm3": 1.3, "volume_Å3_per_atom": 9.13, "magnetic_order": "none", "dimensions_of_bonding": 0, "is_polar": false, "nearest_neighbours_Å": {"B–H": 1.19, "Zr–H": 2.14}, "neighbours": {"Zr": "12 H at 2.14 Å [ZrH₁₂ cuboctahedron]", "B": "4 H (1 at 1.19 and 3 at 1.25 Å)", "H1": "1 B at 1.19 Å", "H2": "1 B at 1.25 Å and 1 Zr at 2.14 Å"}, "shortest_distances_of_other_pairs_Å": {"Zr–B": 2.3}, "lowest_mixture_of_other_formulas": [{"formula": "H2", "space_group": "I4/mmm", "share_of_atoms": 0.653, "formation_energy_eV_per_atom": -0.004, "structure_is_from": "the Materials Project"}, {"formula": "B14H16", "space_group": "C2/c", "share_of_atoms": 0.204, "formation_energy_eV_per_atom": -0.097, "structure_is_by_analogy": true}, {"formula": "ZrB2", "space_group": "P6/mmm", "share_of_atoms": 0.143, "formation_energy_eV_per_atom": -1.085, "structure_is_from": "the Materials Project"}], "energy_above_that_mixture_meV_per_atom": -17}, "measured": ["Measured at 100 K: a = 5.839 Å (Rude et al., The Journal of Physical Chemistry C, 2012; COD 1508533). The relaxed volume is 3.6% smaller. In the measured cell, the relaxed fractional coordinates put every atom but H within 0.03 Å of its measured place, and every H within 0.18 Å. A measured place of H is often rough, above all where it was found with X-rays, which hardly see H and put it too near the atom that it is bonded to.", "Measured: density 1.179 g/cm³.", "Measured: density 1.13 g/cm³.", "Measured: volume 9.48 Å³/atom (100 K, diffraction)."], "notes_on_the_results": {"notes": ["Through its 12 H, Zr shares faces with 4 B. Through its 4 H, B shares a face with 1 Zr.", "The strongest bonds, judged by their lengths, form separate ZrB₄H₁₆ groups, and the shortest contact between those is H–H at 2.46 Å.", "The formation energy is relative to ω-Zr (lower in r²SCAN+rVV10 than its usual form), α-rhombohedral B and H₂ molecules.", "No moments survive from a start with parallel spins.", "The band gap is indirect, from M to Γ. The least direct gap lies at M."]}, "run_times": {"relaxation_and_ground_state": ["r²SCAN+rVV10 single point (21 atoms, 54 k-points, spin-polarised): 7 s on 4 vCPUs (AMD EPYC).", "r²SCAN+rVV10 relaxation (21 atoms, 54 k-points, 8 steps): 9 s on 4 vCPUs (AMD EPYC).", "r²SCAN+rVV10 relaxation (21 atoms, 256 k-points, 2 steps): 7 s on 16 vCPUs (AMD EPYC).", "r²SCAN+rVV10 single point with band energies (21 atoms, 54 k-points, bands at 36 k-points): 5 s on 16 vCPUs (AMD EPYC).", "r²SCAN+rVV10 single point with band energies, 2 runs (21 atoms, 54 k-points): 10 s (bands at 23 k-points) and 11 s (bands at 21 k-points) on 4 vCPUs (AMD EPYC).", "Together these used 5.7 vCPU-minutes."]}}